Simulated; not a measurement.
{"formula": "YAu2In3", "space_group": "Pmc2_1", "property": "relaxed structure and formation energy", "method": {"name": "r²SCAN", "program": "our DFT code", "known_error": "On alloys and other crystals with few anions or none in our tests, it missed measured formation enthalpies by 0.05 eV per atom and volumes by 1.5% on average. Its competing phases and elements may have used any of our builds. Put on one zero, their energies agreed within 0.13 meV per atom in nine of ten, but about one magnetic run in fifty ended in another state."}, "notes": ["A learned potential took the relaxation's first steps, and DFT finished it. No distortion of lower symmetry was looked for, except any that an order of spins or orbitals brings, so the crystal may be unstable against one.", "The values with spin–orbit coupling rest on a further run, with no atom moved. All the others leave it out. In our tests on six compounds, our DFT code and VASP differed by 0.01 eV per atom on average in the coupling's effect on the formation energy.", "The hull is built from a list of measured and predicted phases of these elements, in the same method. Most of those were relaxed by a learned potential and then loosely by DFT, which in a few left the potential's cell as it was.", "In our tests the cohesive energies of 22 transition metals missed by 0.4 eV per atom on average, and a compound carries its elements' errors in proportion.", "The states at the Fermi level are averaged over about 0.1 eV.", "A label such as Au1 counts that element's sites, in the structure's order.", "The formation energy is relative to hcp Y (ferromagnetic in r²SCAN, unlike the real metal; the moments lower that metal by about 40 meV per Y atom), fcc Au and tetragonal In.", "Our list of phases has no other structure of this formula, so none was compared."], "values": {"formation_energy_eV_per_atom": -0.532, "energy_above_hull_meV_per_atom": 57, "cohesive_energy_eV_per_atom": 3.56, "band_gap_eV": 0.0, "states_at_fermi_level_per_eV_per_atom": 0.36, "unenhanced_sommerfeld_coefficient_mJ_per_K2_per_mol_of_atoms": 0.86, "density_g_per_cm3": 10.14, "volume_Å3_per_atom": 22.58, "magnetic_order": "none", "formation_energy_with_spin_orbit_eV_per_atom": -0.551, "band_gap_with_spin_orbit_eV": 0.0, "states_at_fermi_level_with_spin_orbit_per_eV_per_atom": 0.37, "dimensions_of_bonding": 3, "is_polar": true, "nearest_neighbours_Å": {"Au–In": 2.7, "Y–Au": 3.06}, "neighbours": {"Y": "5 Au (3 at 3.06 and 2 at 3.17 Å) and 8 In at 3.34 to 3.50 Å", "Au1": "8 In at 2.70 to 3.18 Å and 1 Y at 3.06 Å", "Au2": "5 In at 2.75 to 2.95 Å and 4 Y (2 at 3.06 and 2 at 3.17 Å)", "In1": "4 Au (1 at 2.70, 2 at 2.80 and 1 at 2.94 Å), 6 In (2 at 3.15, 2 at 3.37 and 2 at 3.48 Å) and 2 Y at 3.34 and 3.43 Å [distorted cuboctahedron]", "In2": "4 Au (1 at 2.75, 2 at 2.79 and 1 at 2.92 Å), 4 In (2 at 3.15, 1 at 3.36 and 1 at 3.43 Å) and 4 Y (2 at 3.42 and 2 at 3.46 Å) [distorted cuboctahedron]", "In3": "5 Au (1 at 2.95, 2 at 3.09 and 2 at 3.18 Å), 6 In at 3.36 to 3.48 Å and 2 Y at 3.50 Å"}, "shortest_distances_of_other_pairs_Å": {"Y–Y": 3.98}, "lowest_mixture_of_other_formulas": [{"formula": "AuIn2", "space_group": "Fm-3m", "share_of_atoms": 0.5, "formation_energy_eV_per_atom": -0.312, "structure_is_from": "the Materials Project"}, {"formula": "YAuIn", "space_group": "P-62m", "share_of_atoms": 0.5, "formation_energy_eV_per_atom": -0.868, "structure_is_from": "the Materials Project"}], "energy_above_that_mixture_meV_per_atom": 57}, "structure": {"cell": {"a": 4.366, "b": 8.308, "c": 7.468}, "sites": [["Y", "2a", 0, 0.082, 0], ["Au", "2a", 0, 0.3858, 0.2315], ["Au", "2b", 0.5, 0.115, 0.7156], ["In", "2a", 0, 0.3064, 0.6145], ["In", "2b", 0.5, 0.1984, 0.336], ["In", "2b", 0.5, 0.4075, 0.9394]], "relaxed_in": "r²SCAN", "before_relaxation": {"source": "a calculated one from the Alexandria database", "space_group": "Pmc2_1", "cell": {"a": 4.414, "b": 8.445, "c": 7.482}, "sites": [["Y", "2a", 0, 0.0796, 0], ["Au", "2a", 0, 0.3836, 0.2299], ["Au", "2b", 0.5, 0.1132, 0.7129], ["In", "2a", 0, 0.3075, 0.6179], ["In", "2b", 0.5, 0.198, 0.3329], ["In", "2b", 0.5, 0.4066, 0.9416]]}}, "notes_on_the_results": {"notes": ["No lower state came from starting with parallel or opposed spins."]}, "run_times": {"relaxation_and_ground_state": ["The learned potential PET-MAD, first guess at the structure, which DFT may not use (12 atoms): 13 s on 4 vCPUs (Intel Xeon).", "Our DFT code, r²SCAN single point, 6 runs (12 atoms): from 28 s (128 k-points, light settings) to 74 s (320 k-points) on 4 vCPUs (Intel Xeon), summing to 5.1 min.", "Our DFT code, r²SCAN single point, 5 runs (spin-polarised, light settings): from 21 s to 29 s (both of those: 24 atoms, 64 k-points) on 16 vCPUs, summing to 2.1 min.", "Our DFT code, r²SCAN relaxation (12 atoms, 144 k-points, 6 steps): 41 s on 16 vCPUs (Intel Xeon).", "Our DFT code, r²SCAN single point with band energies (12 atoms, 168 k-points, bands at 170 k-points): 19 s on 16 vCPUs (AMD EPYC).", "Our DFT code, r²SCAN single point with density of states (12 atoms, 72 k-points, 576-point k-mesh for the density of states): 11 s on 16 vCPUs (AMD EPYC).", "Our DFT code, r²SCAN+SOC single point with density of states (12 atoms, 72 k-points, 576-point k-mesh for the density of states): 83 s on 16 vCPUs (Intel Xeon).", "Together these used 95 vCPU-minutes."]}}